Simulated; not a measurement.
{"formula": "CaCuGe", "space_group": "P-6m2", "property": "Bader charges", "method": {"name": "r²SCAN, with Bader's analysis of the density", "program": "our DFT code", "known_error": "In our tests on over 100 crystals, our DFT code's and VASP's mean charges of an element differed by 0.01 e in the median, and by about 0.3 e at most, in perchlorates, where our DFT code's match a calculation with all the electrons."}, "notes": ["A Bader charge is not an oxidation state: in a salt it's usually smaller, and in an alloy it also counts how the atoms share the space.", "Our own script averages the atoms' charges, and gives any maximum of the density on a bond between two like atoms of a non-metal or metalloid to those atoms.", "Electrons between the atoms, as in an electride, count as an atom's unless the density has a maximum there."], "caution": "The crystal's structure or ground state is in some doubt; see the notes after the results.", "values": {"mean_charges_e": {"Ca": 1.4, "Cu": -0.43, "Ge": -0.97}, "mean_basin_volumes_Å3": {"Ca": 13.6, "Cu": 19.6, "Ge": 26.6}}, "structure": {"cell": {"a": 4.254, "c": 3.808}, "sites": [["Ca", "1a", 0, 0, 0], ["Cu", "1d", "1/3", "2/3", 0.5], ["Ge", "1f", "2/3", "1/3", 0.5]], "relaxed_in": "r²SCAN", "starting_structure": "a calculated one from the Materials Project"}, "ground_state": {"method": "r²SCAN", "program": "our DFT code", "energy_above_hull_meV_per_atom": 21, "magnetic_order": "none"}, "notes_on_the_results": {"notes": ["The remaining notes are on the crystal's structure and ground state.", "The crystal lies 21 meV per atom above another structure of this formula, one from the Materials Project in space group Pnma."]}, "run_times": {"this_property": ["Our DFT code, r²SCAN single point with Bader charges (3 atoms, 4,608 k-points): 23 s on 4 vCPUs (Intel Xeon)."]}}